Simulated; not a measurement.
{"formula": "AmCmV2O8", "space_group": "I-4m2", "property": "electric field gradients and quadrupole couplings", "method": {"name": "r²SCAN", "program": "dft", "known_error": "In our tests on 74 crystals, none a known magnet or with a U, 83 quadrupole couplings lay typically 10% from the measured ones, but small ones can be far off, and in four salts with nearly degenerate d orbitals Fe's Mössbauer splittings were mostly 1.6 to 3 times too large."}, "notes": ["The gradients are for atoms at rest. Vzz is the tensor's principal value of largest size. A coupling is the size of eQVzz/h, for the isotope's tabulated quadrupole moment Q (Stone, IAEA, INDC(NDS)-0833, 2021). A site's number counts its element's sites in the structure's order.", "Spin–orbit coupling is left out, which can move the gradients at and beside Am and Cm. In our tests it moved some heavy elements' by next to nothing, and Bi's in Bi₂Se₃ by over half.", "The gradients are those of the magnetic state, whose order, uneven filling of the orbitals or slight distortion can give a site a gradient or an asymmetry that the structure's symmetry forbids. Where it makes a site's atoms differ, the largest is given. An NQR line leaves out the hyperfine field of that order, which would split it.", "The remaining notes are on the crystal's structure and ground state.", "Nearly all the compounds of Am and Cm from which the hull is built are copies of like elements' compounds, so a missing competing phase is likelier than usual.", "A partly filled 5f shell has several states in r²SCAN, and a calculation can end in one that is up to 0.1 eV per atom above the lowest, with another gap and another ranking of the magnetic orders. In our tests against measurement, r²SCAN bound trivalent americium too weakly, by about 0.8 eV for each Am atom, and tetravalent by 0.4. So it can make americium divalent where it really isn't.", "The ground state's moments on americium are the spins alone, without the orbital moments that spin–orbit coupling brings. In trivalent americium, the usual kind, the orbital moment cancels the spin, so americium may really have no moment.", "r²SCAN puts the filled 5f levels of americium too high and the empty ones too low, so the real gap may be much wider than r²SCAN's, as it was by 1.5 to 2 eV in our tests of three dioxides.", "The ground state's band edges weren't searched for again with spin–orbit coupling, so its gap with that may be too wide. The ground state's two gaps alone don't show whether spin–orbit coupling has inverted the bands.", "With spin–orbit coupling a gap in r²SCAN is usually too narrow, unless the bands are inverted, so it needn't be nearer the real one than the gap without.", "r²SCAN can choose the wrong magnetic order, or give one to a crystal that really has none."], "values": {"sites": {"Am": {"Vzz_1e21_V_per_m2": null}, "Cm": {"Vzz_1e21_V_per_m2": null}, "V1": {"Vzz_1e21_V_per_m2": -3.85, "asymmetry": 0.0, "Vzz_axis": "along c", "isotope": "51V", "quadrupole_coupling_size_MHz": 4.84, "highest_NQR_line_MHz": 1.04}, "V2": {"Vzz_1e21_V_per_m2": -4.0, "asymmetry": 0.0, "Vzz_axis": "along c", "isotope": "51V", "quadrupole_coupling_size_MHz": 5.03, "highest_NQR_line_MHz": 1.08}, "O1": {"Vzz_1e21_V_per_m2": 1.92, "asymmetry": 0.77, "isotope": "17O", "quadrupole_coupling_size_MHz": 1.19, "highest_NQR_line_MHz": 0.326}, "O2": {"Vzz_1e21_V_per_m2": 2.18, "asymmetry": 0.64, "isotope": "17O", "quadrupole_coupling_size_MHz": 1.35, "highest_NQR_line_MHz": 0.38}}}, "structure": {"cell": {"a": 7.303, "c": 6.416}, "sites": [["Am", "2a", 0, 0, 0], ["Cm", "2c", 0, 0.5, 0.25], ["V", "2b", 0, 0, 0.5], ["V", "2d", 0, 0.5, 0.75], ["O", "8i", 0.1811, 0, 0.6691], ["O", "8i", 0.319, 0, 0.0801]], "relaxed_in": "r²SCAN", "starting_structure": "a guess, made by putting other elements into another crystal's structure, with its cell estimated from like compounds, by learned potentials and a fit to DFT's volumes"}, "ground_state": {"method": "r²SCAN", "program": "dft", "energy_above_hull_meV_per_atom": 1, "magnetic_order": "antiferromagnetic"}, "notes_on_the_results": {"notes": ["In 10²¹ V/m², Vzz comes out as +12.2 (asymmetry 0.20) at Am and +9.89 (asymmetry 0.00) at Cm. That isn't given as a value, since the f shell may be partly filled, and this calculation can't be relied on for which of its orbitals are filled.", "By Löwdin's projections, V1's d orbitals hold 3.27 electrons, and dxy + dx²−y² − (dxz + dyz)/2 − dz² is −0.01, with z along the axis of Vzz; V2's d orbitals hold 3.27 electrons, and dxy + dx²−y² − (dxz + dyz)/2 − dz² is −0.02, with z along the axis of Vzz. These counts move charge from anions to cations, so they compare only between sites with like neighbours, and to about 0.03 electron. A positive imbalance makes Vzz more positive, but uneven p orbitals, which aren't counted, often outweigh it."]}, "run_times": {"this_property": ["r²SCAN single point with electric field gradients (48 atoms, 4×4×4 k-mesh, spin-polarised): 3.2 min on 16 vCPUs (AMD EPYC).", "r²SCAN single point (48 atoms, 4×4×4 k-mesh, spin-polarised): 7.4 min on 16 vCPUs (Intel Xeon).", "Together these used 2.8 vCPU-hours."]}}